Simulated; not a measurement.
{"formula": "Y2RuCu3Ga4", "space_group": "P-4m2", "property": "Mössbauer parameters", "of": {"nucleus": "99Ru"}, "method": {"name": "r²SCAN", "program": "dft", "known_error": "In our tests its isomer shifts missed 11 measured ones by 0.06 mm/s on average, of a range of 1.9."}, "notes": ["The parameters are for atoms at rest. Velocities are for the γ ray of 89.4 keV. The coupling is eQVzz, for the excited level's tabulated quadrupole moment Q of +231 mb (Stone, IAEA, INDC(NDS)-0833, 2021).", "The isomer shift is against Ru metal, from the density at the nucleus by a straight line that is fitted to the measured shifts of 11 sites. Four of those are complex ions, which we calculated in salts of our own choice. We haven't compared this nucleus's calculated couplings with measured ones."], "structure": {"cell": {"a": 4.045, "c": 10.33}, "sites": [["Y", "2g", 0, 0.5, 0.2536], ["Ru", "1a", 0, 0, 0], ["Cu", "1b", 0.5, 0.5, 0], ["Cu", "2g", 0, 0.5, 0.6342], ["Ga", "1c", 0.5, 0.5, 0.5], ["Ga", "1d", 0, 0, 0.5], ["Ga", "2g", 0, 0.5, 0.8654]], "relaxed_in": "r²SCAN", "starting_structure": "a calculated one from the Alexandria database"}, "values": {"sites": {"Ru": {"isomer_shift_mm_per_s": -0.38, "quadrupole_coupling_mm_per_s": -0.22, "Vzz_1e21_V_per_m2": -2.78, "asymmetry": 0, "Vzz_axis": "along c"}}}, "ground_state": {"method": "r²SCAN", "program": "dft", "energy_above_hull_meV_per_atom": 15, "magnetic_order": "none"}, "notes_on_the_results": {"notes": ["By Löwdin's projections, Ru's d orbitals hold 7.53 electrons, and dxy + dx²−y² − (dxz + dyz)/2 − dz² is −0.05, with z along the axis of Vzz. These counts move charge from anions to cations, so they compare only between sites with like neighbours, and to about 0.03 electron. A positive imbalance makes Vzz more positive, but uneven p orbitals, which aren't counted, often outweigh it."]}, "run_times": {"this_property": ["r²SCAN single point with electric field gradients, 2 runs (10 atoms): 26 s (1,152 k-points) and 31 s (2,312 k-points) on 16 vCPUs (AMD EPYC).", "r²SCAN single point (10 atoms, 576 k-points): 54 s on 4 vCPUs (AMD EPYC).", "Together these used 19 vCPU-minutes."]}}